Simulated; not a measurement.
{"formula": "Cs2CeAcSe4", "space_group": "P2/m", "property": "relaxed structure and formation energy", "method": {"name": "r²SCAN+rVV10", "program": "dft", "known_error": "On compounds with a large volume per atom in our tests, it missed measured formation enthalpies by 0.06 eV per atom and volumes by 1.7% on average."}, "notes": ["A learned potential took the relaxation's first steps, and DFT finished it. No distortion of lower symmetry was looked for, except any that an order of spins or orbitals brings, so the crystal may be unstable against one.", "The values with spin–orbit coupling rest on a further run, with no atom moved and the spins started along c. All the others leave it out.", "The hull is built from a list of measured and predicted phases of these elements, in the same method. Most of those were relaxed by a learned potential and then loosely by DFT, which in a few left the potential's cell as it was.", "A label such as Cs1 counts that element's sites, in the structure's order.", "The formation energy is relative to bcc Cs, fcc Ce, fcc Ac and trigonal Se.", "Our list of phases has no other structure of this formula, so none was compared.", "r²SCAN leaves the 4f electron of trivalent Ce at the Fermi level, which can make an insulator a metal. A partly filled 4f shell has several states in r²SCAN, and a calculation can end in one that is up to 0.1 eV per atom above the lowest.", "Actinium has no stable isotope, so this crystal is radioactive.", "Its gap is called direct or indirect in the zone of the magnetic cell, which is twice as large as the crystal's primitive cell and folds its bands.", "r²SCAN+rVV10 can choose the wrong magnetic order, or give one to a crystal that really has none.", "The moment on Ce is the spin alone, without the orbital moment, which opposes the spin and is usually larger."], "caution": "Some of these results are doubtful; see the notes after them.", "structure": {"cell": {"a": 7.801, "b": 4.504, "c": 8.728, "beta": 107.32}, "sites": [["Cs", "1a", 0, 0, 0], ["Cs", "1e", 0.5, 0.5, 0], ["Ce", "1f", 0, 0.5, 0.5], ["Ac", "1g", 0.5, 0, 0.5], ["Se", "2m", 0.2222, 0, 0.6928], ["Se", "2n", 0.2584, 0.5, 0.3027]], "relaxed_in": "r²SCAN+rVV10", "before_relaxation": {"source": "a calculated one from the Alexandria database", "space_group": "P2/m", "cell": {"a": 7.878, "b": 4.551, "c": 8.799, "beta": 107.33}, "sites": [["Cs", "1a", 0, 0, 0], ["Cs", "1e", 0.5, 0.5, 0], ["Ce", "1f", 0, 0.5, 0.5], ["Ac", "1g", 0.5, 0, 0.5], ["Se", "2m", 0.2209, 0, 0.6899], ["Se", "2n", 0.2593, 0.5, 0.3053]]}}, "values": {"formation_energy_eV_per_atom": -2.058, "energy_above_hull_meV_per_atom": 6, "cohesive_energy_eV_per_atom": 4.63, "band_gap_eV": 1.08, "gap_is_direct": true, "least_direct_gap_eV": 1.08, "density_g_per_cm3": 5.38, "volume_Å3_per_atom": 36.59, "magnetic_order": "antiferromagnetic", "kind_of_order_is_decided_in_this_method": false, "net_moment_μB_per_formula_unit": 0.0, "formation_energy_with_spin_orbit_eV_per_atom": -2.056, "band_gap_with_spin_orbit_eV": 1.01, "dimensions_of_bonding": 3, "is_polar": false, "nearest_neighbours_Å": {"Ce–Se": 3.02, "Ac–Se": 3.11, "Cs–Se": 3.6}, "neighbours": {"Cs1": "6 Se at 3.60 Å [CsSe₆ octahedron, angles 75 to 105°]", "Cs2": "6 Se at 3.67 Å [CsSe₆ octahedron, angles 76 to 104°]", "Ce": "6 Se (2 at 3.02 and 4 at 3.03 Å) [CeSe₆ octahedron, angles 84 to 96°]", "Ac": "6 Se at 3.11 Å [AcSe₆ octahedron, angles 84 to 96°]", "Se1": "2 Ce at 3.03 Å, 1 Ac at 3.11 Å and 3 Cs (1 at 3.60 and 2 at 3.67 Å)", "Se2": "1 Ce at 3.02 Å, 2 Ac at 3.11 Å and 3 Cs (2 at 3.60 and 1 at 3.67 Å)"}, "lowest_mixture_of_other_formulas": [{"formula": "CsAcSe2", "space_group": "R-3m", "share_of_atoms": 0.5, "formation_energy_eV_per_atom": -2.103, "structure_is_from": "Alexandria"}, {"formula": "CsCeSe2", "space_group": "R-3m", "share_of_atoms": 0.5, "formation_energy_eV_per_atom": -2.023, "structure_is_by_analogy": true}], "energy_above_that_mixture_meV_per_atom": 6}, "notes_on_the_results": {"notes": ["The lowest orders that were compared lie within 1 meV per magnetic atom of each other, so in this method the crystal would order only below about 10 K, if at all, unless other pairs of spins couple more strongly.", "Through its 6 Se, Ce shares edges with 2 Ce and 4 Ac. Through its 6 Se, Ac shares edges with 4 Ce and 2 Ac. That count leaves out Cs.", "The magnetic order is undecided, since the lowest states are too close to rank with confidence.", "The gap depends on the order: in r²SCAN+rVV10 and on the same k-points, another state, with a net moment of 1.0 μB per formula unit, has a gap that is 0.08 eV narrower.", "Beside the open 4f shell of trivalent Ce, the gap in r²SCAN+rVV10 usually opens at the 4f levels, and one of this size was typically a third of HSE06's in our tests."]}, "run_times": {"relaxation_and_ground_state": ["The learned potential PET-MAD, first guess at the structure, which DFT may not use (8 atoms): 20 s on 4 vCPUs (Intel Xeon).", "r²SCAN+rVV10 single point, 8 runs (8 atoms): from 23 s (48 k-points, light settings) to 53 s (32 k-points, spin-polarised) on 4 vCPUs (Intel Xeon), summing to 5.2 min.", "r²SCAN+rVV10 single point, 8 runs (spin-polarised): from 12 s (16 atoms, 25 k-points, light settings) to 37 s (16 atoms, 3×3×3 k-mesh, light settings) on 16 vCPUs, summing to 3.1 min.", "r²SCAN+rVV10 relaxation, 4 runs (spin-polarised): from 68 s (8 atoms, 140 k-points, 2 steps) to 3.2 min (16 atoms, 64 k-points, 2 steps) on 16 vCPUs, summing to 6.9 min.", "r²SCAN+rVV10 single point with band energies, 3 runs (16 atoms, spin-polarised): from 28 s (15 k-points, bands at 11 k-points) to 2.3 min (64 k-points, bands at 59 k-points) on 16 vCPUs, summing to 3.6 min.", "r²SCAN+rVV10+SOC single point with band energies (16 atoms, 15 k-points, bands at 11 k-points): 2.3 min on 16 vCPUs (AMD EPYC).", "Together these used 4.6 vCPU-hours."]}}